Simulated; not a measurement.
{"material": "amorphous SiO₂/largely crystalline HfO₂ with an oxide layer of 50% Pa and 50% Ta, at 3.6×10¹⁴ cations/cm²", "family": "thinner and thicker dipole layers between amorphous silica and largely crystalline hafnia", "design": {"dopant": "Ta", "codopant": "Pa", "share": 50, "cations": 4}, "added_cations_1e14_per_cm2": {"Pa": 1.81, "Ta": 1.81}, "method": "Learned potentials made this structure. NEP89 quenched the two films, and PET-MAD relaxed them, and then, with every mass set to 25 u, melted the middle of the stack at 5000 K, held it at 3200 K for 4.5 ps, cooled it to 1400 K in 9 ps and then to 100 K, and relaxed it. r²SCAN at 500 eV (PAW, Γ point, dipole correction) then relaxed it for up to 12 steps, towards 0.12 eV/Å. Atoms tagged 0 stayed where the potentials put them, and those tagged 2 moved as one body. The undoped stacks' and crystalline oxides' values were calculated beforehand in the DFT code, with the same PAW files. A threshold shift is the vacuum step of a blank, which is the same stack with a layer of HfO₂, less this stack's. The blank's layer has as many cations as this one. What HSE06 adds to the blank is taken from a blank with eight. No cell was tested for whether bonds still join the silica to the hafnia.", "check_against_measurements": "At this dose the method failed its check. With La, Al and Y, mean shifts from the blank were 0.165 V off, where predicting no shift gives 0.166, though the three came out in the measured order. From the stack with no layer, which wasn't the check's zero, they were 0.05 V off. The measured values were interpolated or scaled from other doses, and the other elements and quantities are unchecked at this one. No measured shift was compared for Pa. Measured with Ta alone, in other stacks: about +0.1 V from a cap of unknown dose (Sato et al., VLSI Symposium 2008).", "limits": "There is no silicon channel, gate metal or fixed charge, and the layer was put at the interface by hand. The potentials have no explicit long-range electrostatics. PET-MAD's energies favour large dipoles more than r²SCAN's do, so it probably exaggerates differences between layers. The slab's free faces can set its gap. The melt's height is fixed by an assumed volume for each oxide, which the added thickness mostly repeats.", "note": "This is one small glass. Its step scatters from glass to glass by 0.6 to 1.2 V, depending on the layer, so only the mean of many is a prediction. A state's shares are as the DFT code divides it among the atoms, and another division would give other shares.", "zero_of_the_shifts": "The blank only adds HfO₂ to HfO₂, which should shift nothing, yet its vacuum step lies 0.21 ± 0.05 V from that of the stack with no layer, for an unknown cause. So the zero of these shifts is unsure by about that much, and those from the blank were mostly more negative than the measured ones.", "threshold_shift_of_all_cells_V": {"mean": -0.216, "standard_error": 0.064, "cells": 125, "mean_from_the_stack_with_no_layer": -0.003}, "r2SCAN": {"vacuum_step_hafnia_less_silica_eV": -0.847, "slab_gap_eV": 3.17, "highest_filled_state_shares": {"O": 0.95, "Si": 0.0, "Hf": 0.04, "Ta": 0.0, "Pa": 0.0}, "lowest_empty_state_shares": {"O": 0.09, "Si": 0.0, "Hf": 0.01, "Ta": 0.0, "Pa": 0.89}, "threshold_shift_V": -0.663, "largest_force_left_eV_per_angstrom": 0.091, "dopants": {"Pa": {"effective_coordination_number": 5.02, "oxygen_bond_angstrom": 2.126, "share_of_its_oxygens_on_Si": 0.0, "share_of_its_oxygens_on_Hf": 0.73}, "Ta": {"effective_coordination_number": 4.28, "oxygen_bond_angstrom": 1.886, "share_of_its_oxygens_on_Si": 0.22, "share_of_its_oxygens_on_Hf": 0.44}}, "Si_O_Si_bridges": 46, "oxygens_on_one_Si": 4, "O_O_bonds": 0}, "structure_from_the_learned_potentials": {"cell_angstrom": [10.5, 10.5, 28.0], "elements": "O O O O O O Si O Si Si Si O O O O O Si Si Si O O O O O O Si Si Si O O O Si O O O O Si O O O O Si O O O O Si Si O O Si Si O O Si O O O O O Si Si Si Si O O O Si O O O Si O O Hf O O Hf O Hf O O O Hf O Hf O O O O Hf O Hf Hf Hf Hf O O O O O O Hf O O O Hf O Hf O O O O Hf O O Hf Hf O O O Hf O O Hf O Hf O O O Hf Hf O O O Hf Hf O O O O Hf O O O O O O O O O Ta Ta O Pa O Pa O", "tags": "10111001101101000101001001100010000101111001000010001111001111100101010121112212222122111221211121121122211112112222121221122112211122122111222111111111111111", "positions_angstrom": [[7.746, 2.665, 9.65], [5.072, 6.774, 6.358], [6.178, 7.969, 10.781], [8.274, 4.424, 11.668], [1.36, 8.127, 11.824], [7.881, 7.636, 6.02], [1.552, 8.604, 6.363], [9.631, 9.75, 11.872], [4.464, 5.447, 9.514], [4.148, 9.952, 6.195], [8.305, 0.202, 11.745], [3.958, 6.733, 10.374], [2.979, 3.093, 6.265], [2.302, 2.639, 11.362], [3.766, 5.393, 8.087], [9.77, 1.144, 8.452], [4.413, 2.364, 6.496], [4.974, 7.227, 11.559], [8.202, 1.289, 8.856], [6.077, 5.626, 9.412], [1.189, 4.68, 7.847], [5.832, 3.13, 6.188], [1.52, 0.261, 11.958], [2.469, 7.542, 7.227], [9.342, 5.638, 5.299], [1.115, 6.565, 11.311], [2.89, 1.131, 11.606], [9.357, 4.074, 5.746], [6.7, 7.83, 8.212], [0.802, 9.751, 7.226], [1.081, 6.678, 9.696], [0.252, 5.694, 8.708], [4.373, 0.968, 5.648], [9.897, 6.681, 7.707], [2.63, 5.498, 5.764], [8.316, 6.741, 10.159], [3.447, 0.871, 8.649], [8.345, 1.886, 14.905], [0.658, 9.749, 9.74], [8.49, 1.812, 11.958], [10.155, 6.185, 11.914], [7.42, 2.819, 6.468], [1.883, 1.278, 8.466], [3.965, 4.072, 12.977], [0.444, 3.66, 5.658], [4.423, 2.023, 8.085], [1.805, 4.212, 6.39], [0.62, 0.262, 8.466], [6.795, 8.966, 15.745], [3.784, 10.035, 7.788], [9.432, 7.019, 6.167], [6.34, 7.835, 6.634], [4.108, 8.219, 12.454], [9.869, 4.761, 9.677], [6.848, 7.063, 9.606], [4.033, 4.147, 10.332], [8.34, 2.939, 5.06], [7.462, 1.465, 7.401], [5.603, 5.932, 12.329], [3.641, 0.62, 10.25], [3.047, 4.032, 11.616], [9.1, 5.526, 10.882], [5.583, 4.371, 12.866], [3.541, 6.37, 6.813], [8.438, 3.956, 7.144], [7.899, 0.155, 10.082], [2.795, 9.296, 5.49], [7.64, 2.994, 11.24], [5.598, 9.187, 6.07], [8.528, 0.123, 16.887], [0.24, 7.899, 5.624], [0.639, 9.567, 11.336], [7.765, 3.147, 20.922], [6.256, 3.393, 16.99], [2.268, 3.172, 18.778], [6.396, 4.814, 19.182], [7.764, 10.148, 20.922], [3.926, 1.393, 21.419], [8.951, 1.382, 19.258], [1.261, 6.642, 22.514], [7.808, 1.395, 22.879], [10.293, 6.644, 21.12], [10.292, 3.144, 21.122], [7.439, 3.037, 18.856], [2.556, 4.893, 22.89], [1.261, 3.142, 22.515], [1.354, 8.488, 18.407], [1.196, 1.158, 18.558], [1.405, 2.973, 14.024], [7.808, 4.894, 22.877], [6.516, 3.141, 22.509], [3.7, 8.327, 19.34], [9.178, 4.893, 21.407], [10.19, 1.466, 17.237], [4.724, 1.63, 17.191], [7.823, 10.146, 18.791], [0.115, 1.392, 22.935], [2.007, 9.454, 14.448], [1.117, 4.958, 19.056], [5.369, 1.392, 22.94], [4.028, 10.113, 17.404], [8.883, 4.859, 19.328], [1.262, 10.141, 22.515], [0.114, 4.894, 22.936], [2.515, 6.646, 20.933], [6.426, 4.288, 14.225], [7.699, 6.714, 18.778], [3.647, 4.844, 19.351], [2.098, 1.008, 14.472], [10.291, 10.142, 21.123], [8.865, 8.442, 19.315], [0.891, 3.254, 17.086], [5.039, 10.142, 21.127], [6.515, 6.641, 22.508], [2.556, 1.396, 22.891], [5.368, 8.391, 22.94], [2.255, 6.744, 18.776], [9.178, 1.393, 21.407], [6.303, 6.417, 17.167], [2.513, 3.147, 20.932], [7.766, 6.646, 20.922], [4.982, 4.94, 17.802], [3.641, 3.459, 17.274], [2.556, 8.395, 22.889], [3.928, 8.392, 21.417], [6.463, 8.59, 18.646], [7.83, 3.627, 15.483], [5.368, 4.892, 22.94], [7.808, 8.394, 22.876], [1.895, 6.426, 14.059], [2.519, 10.03, 18.814], [10.078, 4.926, 17.667], [0.114, 8.391, 22.937], [5.039, 3.142, 21.127], [3.282, 1.476, 15.838], [6.515, 10.141, 22.509], [9.179, 8.392, 21.406], [5.923, 0.988, 15.603], [6.409, 1.262, 18.57], [3.726, 6.538, 17.408], [5.04, 6.641, 21.125], [3.926, 4.892, 21.418], [2.513, 10.148, 20.933], [8.996, 6.515, 17.366], [4.233, 7.765, 15.12], [7.482, 10.298, 13.126], [8.818, 3.164, 17.356], [9.638, 4.591, 15.408], [2.049, 5.304, 11.705], [3.613, 1.047, 13.008], [3.673, 1.551, 19.158], [7.426, 0.135, 15.087], [2.897, 7.982, 13.906], [1.24, 5.894, 16.711], [1.365, 4.573, 15.152], [0.46, 0.819, 15.634], [5.152, 8.26, 16.998], [6.143, 3.218, 11.83]]}, "structure_after_r2SCAN": {"cell_angstrom": [10.5, 10.5, 28.0], "elements": "O O O O O O Si O Si Si Si O O O O O Si Si Si O O O O O O Si Si Si O O O Si O O O O Si O O O O Si O O O O Si Si O O Si Si O O Si O O O O O Si Si Si Si O O O Si O O O Si O O Hf O O Hf O Hf O O O Hf O Hf O O O O Hf O Hf Hf Hf Hf O O O O O O Hf O O O Hf O Hf O O O O Hf O O Hf Hf O O O Hf O O Hf O Hf O O O Hf Hf O O O Hf Hf O O O O Hf O O O O O O O O O Ta Ta O Pa O Pa O", "tags": "10111001101101000101001001100010000101111001000010001111001111100101010121112212222122111221211121121122211112112222121221122112211122122111222111111111111111", "positions_angstrom": [[7.745, 2.673, 9.644], [5.072, 6.774, 6.358], [6.186, 8.003, 10.776], [8.299, 4.432, 11.673], [1.359, 8.173, 11.793], [7.881, 7.636, 6.02], [1.552, 8.604, 6.363], [9.609, 9.762, 11.858], [4.463, 5.482, 9.515], [4.148, 9.952, 6.195], [8.28, 0.212, 11.736], [3.961, 6.794, 10.336], [2.979, 3.093, 6.265], [2.293, 2.678, 11.326], [3.766, 5.393, 8.087], [9.77, 1.144, 8.452], [4.413, 2.364, 6.496], [4.959, 7.284, 11.542], [8.202, 1.289, 8.856], [6.077, 5.642, 9.419], [1.189, 4.68, 7.847], [5.832, 3.13, 6.188], [1.464, 0.333, 11.875], [2.469, 7.542, 7.227], [9.342, 5.638, 5.299], [1.115, 6.597, 11.298], [2.862, 1.167, 11.584], [9.357, 4.074, 5.746], [6.7, 7.83, 8.212], [0.802, 9.751, 7.226], [1.08, 6.687, 9.681], [0.252, 5.694, 8.708], [4.373, 0.968, 5.648], [9.897, 6.681, 7.707], [2.63, 5.498, 5.764], [8.315, 6.749, 10.146], [3.447, 0.871, 8.649], [8.206, 1.968, 14.846], [0.629, 9.725, 9.712], [8.496, 1.82, 11.934], [10.149, 6.237, 11.886], [7.42, 2.819, 6.468], [1.883, 1.278, 8.466], [3.959, 4.096, 12.965], [0.444, 3.66, 5.658], [4.423, 2.023, 8.085], [1.805, 4.212, 6.39], [0.62, 0.262, 8.466], [6.719, 8.98, 15.657], [3.784, 10.035, 7.788], [9.432, 7.019, 6.167], [6.34, 7.835, 6.634], [4.093, 8.278, 12.433], [9.873, 4.766, 9.679], [6.845, 7.077, 9.613], [4.037, 4.188, 10.339], [8.34, 2.939, 5.06], [7.462, 1.465, 7.401], [5.572, 5.973, 12.296], [3.642, 0.638, 10.25], [3.039, 4.063, 11.61], [9.1, 5.542, 10.874], [5.57, 4.42, 12.843], [3.541, 6.37, 6.813], [8.438, 3.956, 7.144], [7.881, 0.159, 10.07], [2.795, 9.296, 5.49], [7.645, 3.011, 11.235], [5.598, 9.187, 6.07], [8.446, 0.187, 16.836], [0.24, 7.899, 5.624], [0.61, 9.6, 11.308], [7.703, 3.21, 20.886], [6.206, 3.447, 16.956], [2.222, 3.246, 18.744], [6.337, 4.867, 19.159], [7.703, 10.211, 20.887], [3.865, 1.456, 21.384], [8.898, 1.447, 19.209], [1.199, 6.705, 22.479], [7.747, 1.458, 22.844], [10.231, 6.707, 21.085], [10.23, 3.207, 21.087], [7.388, 3.099, 18.825], [2.494, 4.956, 22.855], [1.2, 3.205, 22.479], [1.324, 8.534, 18.358], [1.144, 1.176, 18.485], [1.426, 3.093, 13.991], [7.746, 4.958, 22.842], [6.454, 3.205, 22.473], [3.664, 8.374, 19.292], [9.117, 4.956, 21.371], [10.14, 1.545, 17.202], [4.661, 1.681, 17.164], [7.759, 10.213, 18.766], [0.053, 1.456, 22.899], [1.842, 9.55, 14.334], [1.066, 5.05, 19.029], [5.307, 1.455, 22.904], [4.013, 10.165, 17.417], [8.824, 4.914, 19.294], [1.2, 10.205, 22.479], [0.053, 4.957, 22.901], [2.453, 6.709, 20.897], [6.383, 4.382, 14.217], [7.639, 6.802, 18.736], [3.59, 4.907, 19.306], [2.007, 1.101, 14.445], [10.229, 10.205, 21.088], [8.808, 8.513, 19.275], [0.834, 3.321, 17.102], [4.978, 10.206, 21.092], [6.454, 6.704, 22.472], [2.494, 1.459, 22.856], [5.306, 8.454, 22.904], [2.225, 6.802, 18.746], [9.117, 1.456, 21.372], [6.234, 6.496, 17.158], [2.452, 3.21, 20.896], [7.704, 6.709, 20.886], [4.945, 4.993, 17.771], [3.59, 3.519, 17.232], [2.494, 8.458, 22.853], [3.866, 8.455, 21.382], [6.424, 8.665, 18.557], [7.794, 3.704, 15.454], [5.307, 4.955, 22.904], [7.746, 8.457, 22.841], [1.835, 6.511, 13.978], [2.471, 10.082, 18.788], [10.017, 4.992, 17.66], [0.052, 8.454, 22.901], [4.978, 3.205, 21.092], [3.164, 1.482, 15.858], [6.454, 10.204, 22.474], [9.117, 8.455, 21.371], [5.838, 0.989, 15.603], [6.348, 1.328, 18.55], [3.69, 6.587, 17.353], [4.978, 6.705, 21.09], [3.865, 4.955, 21.383], [2.452, 10.212, 20.897], [8.923, 6.566, 17.321], [4.041, 7.921, 15.114], [7.441, 10.321, 13.097], [8.763, 3.237, 17.315], [9.64, 4.619, 15.372], [2.052, 5.34, 11.68], [3.551, 1.07, 13.002], [3.601, 1.621, 19.122], [7.36, 0.165, 15.076], [2.777, 8.095, 13.813], [1.183, 5.955, 16.667], [1.334, 4.668, 15.144], [0.328, 0.95, 15.538], [5.073, 8.319, 16.948], [6.151, 3.257, 11.826]]}, "run_times": ["melt and quench of 2 cells with the learned potential PET-MAD, 64 runs (158 atoms): 1,996 to 6,061 s each on 4 vCPUs (AMD EPYC, Intel Xeon).", "r²SCAN relaxation, 128 runs (158 atoms): 222 to 3,724 s each on 16 vCPUs (AMD EPYC, Intel Xeon).", "HSE06 single point, 4 runs (158 atoms): 370 to 707 s each on 16 vCPUs (AMD EPYC, Intel Xeon)."]}